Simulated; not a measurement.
{"subject": "A step of wet etching: the Ga–P bond of Ga(OH)₂(H₂O)–PH₂, attacked in water by H₂O₂, as an oxidant, with 1 further water molecule", "context": "The cluster is a free molecule that stands for one site of GaP, with no lattice to hold it. A metal starts with at most four neighbours here, fewer than it has in many solids, and so may react far more easily than its film. Its levels include its uptake of water, which is taken to be fast, so they aren't like for like with a nonmetal's. It can take up only the case's own few waters, which it shares with any second metal, so it may still have too few. The etchant is met in peroxide baths. Clusters and etchants are crossed systematically, so this needn't be a workable etch, and one step's rate isn't a film's etch rate.", "cluster_smiles": "[OH][Ga:1]([OH])(<-[OH2])[PH2:2]", "etchant_smiles": "[OH:3][OH:4]", "numbered_atoms": "1 is the centre, 2 leaves it, and 3 or an atom like it attacks, and parts from 4. Protons on N, O, S and halogens are free to move, so the names are of the starting forms.", "total_charge": 0, "method": {"search": "A learned potential (OrbMol-v2), with a correction for the solvent that we fitted to DFT, searched at random for the complexes, intermediates and saddles, with protons passing directly or by way of the other molecules. It kept only paths on which the named etchant breaks the named bond, though a water may bind the centre too, and which leave the cluster's other bonds whole. So an attack by another of the molecules, on another bond or on a capping group may be faster. Most of that search ran on a quicker network that we taught to copy the potential, which then refined the lowest. A second search tried more of the waters on each metal, and other ways of sharing them and their protons, at the minima and saddles of the likelier paths, and a third did so again at those that then seemed to decide the barrier. DFT converged those that seemed clearly lower, and ωB97M-V chose among them. B3LYP-D4 binds each of a metal's ligands about 10 kJ/mol more weakly than ωB97M-V. That, and its liking for H₃O⁺, were then allowed for in choosing those forms, the paths and the side wells. All structures are closed shells, so no path by way of radicals, or of the solid's own electrons and holes, was searched.", "structures_and_vibrations": "B3LYP-D4 in PySCF, in a C-PCM continuum of water with SMD's radii (but at least 2 Å for metals), then converged the lowest candidates, followed each saddle downhill to both its ends by relaxations in short steps, and gave the vibrations, by differences of its forces. Its basis is def2-SVP on H to F, and def2-TZVP on heavier atoms without the main groups' f functions, with diffuse functions on N, chalcogens and halogens. Every structure, vibration and energy here is from DFT or beyond. ", "energies": "Final energies are single points by PySCF, in the def2-TZVPD basis with density fitting, in SMD's continuum of water at 25 °C, with SMD18's radii for Br and I and at least 2 Å for each metal. Elements past Kr have def2's scalar-relativistic core potentials, and there is no other relativity, no spin–orbit coupling and no counterpoise correction. The second continuum is C-PCM, with 1.2 times the van der Waals radii (1.32 Å for H, and at least 2.4 Å for metals) and no surface tensions. The values in a vacuum are on the same structures. There most ions with two or more negative charges don't bind their last electrons, which only the basis holds in. CCSD(T) is a composite estimate of its basis limit in a vacuum, with ωB97M-V's solvation energy added: Hartree–Fock in quadruple zeta, MP2's correlation extrapolated from triple and quadruple zeta (both by PySCF), and Psi4's DLPNO-CCSD(T) less its local MP2 in triple zeta, with its normal cut-offs, but for a tight one on pairs and looser ones on triples. The bases are jun-cc-pV(n+d)Z for H, B to F and Al to Cl, cc-pwCVnZ for the d block, and aug-cc-pwCVnZ less its highest diffuse shell for the heavier p block, with core potentials from Cu on. The d block's outer cores and the heavier p block's d shells are correlated, and other cores are frozen. On 14 small reactions of ours, the local approximation was 0.014 eV (0.6% of their mean size) from canonical CCSD(T) on average, and at most 0.04 eV (3%), and bound every complex a little too weakly.", "charges_and_bond_orders": "Charges, Wiberg's bond orders (both in intrinsic atomic orbitals) and frontier levels are ωB97M-V's in SMD. Atoms are numbered by their lines in that point's own structure, and angles are in degrees.", "free_energies": "A free energy adds to each method's energy the zero-point and thermal terms of a rigid rotor and harmonic oscillator, with Grimme's free-rotor entropy for soft modes, at 1 mol/L. Each state is the lowest arrangement that was found for it, with no symmetry number or entropy of conformers, so values are for one bond. Changes of conformer and of hydrogen bonds, the moves of protons away from an intermediate's centre or within the reactants' and products' complexes, and a metal's uptake of water are all taken to be fast.", "barriers_and_rates": "The barrier is the largest rise in free energy along the path, from the separate reactants, their complex, or any intermediate that is reached before that rise's top. B3LYP-D4, with estimated thermal terms, judges which minima off the path are so reached. But where such a minimum seemed deep enough to raise the barrier, and its way in lay within about 30 kJ/mol of that top, ωB97M-V at 25 °C settles it for all methods. Every method's barrier is along the path that is lowest by ωB97M-V, which needn't be its own lowest. Rates are Eyring's, with no tunnelling or recrossing. The continuum is that of pure water at 25 °C at every temperature, which is a rough stand-in for a hot or concentrated bath, and its own entropy is counted in the energy. Bringing molecules together costs a gas's entropy here, so a barrier from the separate reactants probably grows too fast with temperature, by roughly 15 kJ/mol in 100 K, and these rates give no reliable activation energy."}, "known_errors": "These calculations missed their check against measurements, in every method. On 31 measured rates of molecules in water, ωB97M-V's barriers are 13 kJ/mol (17%) off on average, which is over a hundredfold in rate. It orders 49 of 53 clearly different pairs of molecules' rates rightly, but its differences are about as far off as the measured ones are large. Against 19 etch rates of Si, Ge and their compounds, each taken as one site's barrier, it's 27 kJ/mol (30%) off, and orders only 16 of 21 clear pairs rightly, so it doesn't predict selectivities. Its 22 activation energies are 30 kJ/mol (51%) too low on average. No molecule tested an oxidation, fluoride's attack on Si, or any bond of Si or Ge but Si–O, and nothing tested HfO₂, ZrO₂, a low-k film or any III–V compound but AlN. For metals, ωB97M-V's barriers are 15 kJ/mol (29%) too low on average for eight exchanges on dissolved Al and Ga. Against nine etch rates of metals' oxides they are 44 (54%) too low, and order only 8 of 14 clear pairs rightly. In our oxidations by peroxides, ωB97M-V is on average 14 kJ/mol (about 12% of the barrier) above CCSD(T) at 100 highest saddles whose O–O is over 1.7 Å, by up to 49, but on average level with it at 292 shorter ones. So a barrier with a long O–O is probably too high, and its choice between two mechanisms with unlike O–O lengths is unreliable. The products' complex is the lowest oxidised form that was found, which may lie further steps beyond the last saddle. In our own tests, three new searches in place of the one, with an earlier and less thorough way of following them up, moved 102 barriers by 4 kJ/mol (6%) on average, 13 of them by over 10, and by at most 26. Converging and vibrating the structures again in a triple-zeta basis on every atom moved 21 smaller cases' barriers by 1.2 kJ/mol (1.4%) on average, and by at most 4. The forces leave out the grid's response. Adding it, on a finer grid, moved 34 structures' free energies by 0.3 kJ/mol on average (0.4% of a typical barrier), and by at most 3.", "separate_reactants": {"about": "The zero of every level is the cluster alone at 1 mol/L, and the etchant together with its waters at 1 mol/L, each in the continuum. Its metal has taken up no more water there, so the other levels include any that it then binds.", "cluster": {"centre": "Ga2", "centre's_charge": 1.12, "centre's_neighbours": [{"atoms": "Ga2–P5", "group": "PH₂, which leaves", "length_ang": 2.334, "bond_order": 0.93, "charge": -0.23}, {"atoms": "Ga2–O1", "group": "OH", "length_ang": 1.851, "bond_order": 0.69, "charge": -0.94, "hydrogen_bonds_accepted": 0, "angle_from_the_leaving_atom": 122}, {"atoms": "Ga2–O3", "group": "OH", "length_ang": 1.849, "bond_order": 0.69, "charge": -0.94, "hydrogen_bonds_accepted": 0, "angle_from_the_leaving_atom": 123}, {"atoms": "Ga2–O4", "group": "OH₂", "length_ang": 2.085, "bond_order": 0.33, "charge": -0.68, "hydrogen_bonds_accepted": 0, "angle_from_the_leaving_atom": 106}], "highest_filled_eV": -9.185, "lowest_empty_eV": 0.52}, "etchant_with_its_waters": {"molecules": "H₂O₂ + H₂O", "highest_filled_eV": -10.835}}, "mechanism": "oxidation in several steps", "lowest_path_found": [{"point": "the reactants' complex", "molecules": "GaH₆PO₃ + H₂O₂ + H₂O", "free_energy_at_25_C_kJ_per_mol": {"ωB97M-V": 4.5, "PBE0-D3(BJ)": -4.0, "r²SCAN-D4": -7.7, "LC-ωPBE-D3(BJ)": 5.8, "CCSD(T)": 8.7, "ωB97M-V in C-PCM": -3.0}, "energy_without_thermal_terms_by_ωB97M-V_kJ_per_mol": -62.0, "centre": "Ga2", "centre's_charge": 1.11, "centre's_neighbours": [{"atoms": "Ga2–P5", "group": "PH₂, which leaves", "length_ang": 2.329, "bond_order": 0.96, "charge": -0.21}, {"atoms": "Ga2–O1", "group": "OH₂", "length_ang": 2.03, "bond_order": 0.38, "charge": -0.7, "hydrogen_bonds_accepted": 0, "angle_from_the_leaving_atom": 107}, {"atoms": "Ga2–O3", "group": "OH", "length_ang": 1.868, "bond_order": 0.63, "charge": -0.88, "hydrogen_bonds_accepted": 1, "angle_from_the_leaving_atom": 125}, {"atoms": "Ga2–O4", "group": "OH", "length_ang": 1.864, "bond_order": 0.65, "charge": -0.88, "hydrogen_bonds_accepted": 1, "angle_from_the_leaving_atom": 121}]}, {"point": "saddle 1", "what": "Between the two ends of its descents, Ga2–O6 forms.", "unstable_mode_per_cm": "64i", "that_mode_mostly_changes": ["Ga2–O6"], "free_energy_at_25_C_kJ_per_mol": {"ωB97M-V": 32.2, "PBE0-D3(BJ)": 31.8, "r²SCAN-D4": 25.3, "LC-ωPBE-D3(BJ)": 36.8, "CCSD(T)": 36.6, "ωB97M-V in C-PCM": 28.8}, "energy_without_thermal_terms_by_ωB97M-V_kJ_per_mol": -24.0, "centre": "Ga2", "centre's_charge": 1.09, "centre's_neighbours": [{"atoms": "Ga2–P5", "group": "PH₂, which leaves", "length_ang": 2.334, "bond_order": 0.93, "charge": -0.23}, {"atoms": "Ga2–O1", "group": "OH₂", "length_ang": 2.068, "bond_order": 0.35, "charge": -0.67, "hydrogen_bonds_accepted": 0, "angle_from_the_leaving_atom": 106}, {"atoms": "Ga2–O3", "group": "OH", "length_ang": 1.875, "bond_order": 0.62, "charge": -0.89, "hydrogen_bonds_accepted": 1, "angle_from_the_leaving_atom": 118}, {"atoms": "Ga2–O4", "group": "OH", "length_ang": 1.85, "bond_order": 0.69, "charge": -0.95, "hydrogen_bonds_accepted": 0, "angle_from_the_leaving_atom": 122}, {"atoms": "Ga2–O6", "group": "OH(O)", "length_ang": 3.005, "bond_order": 0.07, "charge": -0.41, "hydrogen_bonds_accepted": 0, "angle_from_the_leaving_atom": 83}]}, {"point": "intermediate 1", "what": "an intermediate with the bond whole, and a new group other than water on the metal", "molecules": "GaH₆PO₄ + 2 H₂O", "free_energy_at_25_C_kJ_per_mol": {"ωB97M-V": 21.2, "PBE0-D3(BJ)": 12.6, "r²SCAN-D4": 8.1, "LC-ωPBE-D3(BJ)": 23.1, "CCSD(T)": 25.9, "ωB97M-V in C-PCM": 9.5}, "energy_without_thermal_terms_by_ωB97M-V_kJ_per_mol": -36.2, "centre": "Ga2", "centre's_charge": 1.11, "centre's_neighbours": [{"atoms": "Ga2–P5", "group": "PH₂, which leaves", "length_ang": 2.326, "bond_order": 0.96, "charge": -0.2}, {"atoms": "Ga2–O1", "group": "OH", "length_ang": 1.853, "bond_order": 0.66, "charge": -0.88, "hydrogen_bonds_accepted": 1, "angle_from_the_leaving_atom": 124}, {"atoms": "Ga2–O3", "group": "OH", "length_ang": 1.867, "bond_order": 0.64, "charge": -0.9, "hydrogen_bonds_accepted": 1, "angle_from_the_leaving_atom": 122}, {"atoms": "Ga2–O6", "group": "OH(O)", "length_ang": 2.094, "bond_order": 0.34, "charge": -0.38, "hydrogen_bonds_accepted": 0, "angle_from_the_leaving_atom": 107}], "imaginary_modes_counted_as_real_per_cm": ["18i"]}, {"point": "saddle 2", "what": "Between the two ends of its descents, H12 moves from O1 to O8, H15 moves from O7 to O1 and H18 moves from O8 to P5.", "unstable_mode_per_cm": "1148i", "that_mode_mostly_changes": ["O8–H18", "P5–H18"], "free_energy_at_25_C_kJ_per_mol": {"ωB97M-V": 78.7, "PBE0-D3(BJ)": 61.0, "r²SCAN-D4": 51.4, "LC-ωPBE-D3(BJ)": 66.2, "CCSD(T)": 82.9, "ωB97M-V in C-PCM": 74.4}, "energy_without_thermal_terms_by_ωB97M-V_kJ_per_mol": 36.4, "centre": "Ga2", "centre's_charge": 1.16, "centre's_neighbours": [{"atoms": "Ga2–P5", "group": "PH₂, which leaves", "length_ang": 2.368, "bond_order": 0.76, "charge": -0.03}, {"atoms": "Ga2–O3", "group": "OH", "length_ang": 1.851, "bond_order": 0.69, "charge": -0.94, "hydrogen_bonds_accepted": 0, "angle_from_the_leaving_atom": 117}, {"atoms": "Ga2–O4", "group": "OH", "length_ang": 1.851, "bond_order": 0.68, "charge": -0.94, "hydrogen_bonds_accepted": 0, "angle_from_the_leaving_atom": 116}, {"atoms": "Ga2–O7", "group": "O(O)", "length_ang": 1.931, "bond_order": 0.49, "charge": -0.54, "hydrogen_bonds_accepted": 1, "angle_from_the_leaving_atom": 104}], "other_changing_bonds": [{"atoms": "P5–H18", "length_ang": 1.687, "bond_order": 0.55}, {"atoms": "O8–H12", "length_ang": 1.022, "bond_order": 0.67}, {"atoms": "O8–H18", "length_ang": 1.257, "bond_order": 0.38}]}, {"point": "intermediate 2", "what": "an intermediate with the bond whole, and a new group other than water on the metal", "molecules": "GaH₈PO₅ + H₂O", "free_energy_at_25_C_kJ_per_mol": {"ωB97M-V": 23.9, "PBE0-D3(BJ)": 26.0, "r²SCAN-D4": 10.8, "LC-ωPBE-D3(BJ)": 23.7, "CCSD(T)": 31.3, "ωB97M-V in C-PCM": 12.6}, "energy_without_thermal_terms_by_ωB97M-V_kJ_per_mol": -28.8, "centre": "Ga2", "centre's_charge": 1.21, "centre's_neighbours": [{"atoms": "Ga2–P5", "group": "PH₃, which leaves", "length_ang": 2.671, "bond_order": 0.45, "charge": 0.23}, {"atoms": "Ga2–O1", "group": "OH", "length_ang": 1.87, "bond_order": 0.62, "charge": -0.9, "hydrogen_bonds_accepted": 1, "angle_from_the_leaving_atom": 93}, {"atoms": "Ga2–O3", "group": "OH", "length_ang": 1.851, "bond_order": 0.68, "charge": -0.94, "hydrogen_bonds_accepted": 0, "angle_from_the_leaving_atom": 96}, {"atoms": "Ga2–O4", "group": "OH₂", "length_ang": 2.061, "bond_order": 0.36, "charge": -0.71, "hydrogen_bonds_accepted": 0, "angle_from_the_leaving_atom": 168}, {"atoms": "Ga2–O6", "group": "O(O)", "length_ang": 1.916, "bond_order": 0.57, "charge": -0.57, "hydrogen_bonds_accepted": 0, "angle_from_the_leaving_atom": 77}]}, {"point": "saddle 3", "what": "Between the two ends of its descents, P5–O6 forms, Ga2–P5 breaks, O6–O7 breaks and H11 moves from O4 to O7.", "unstable_mode_per_cm": "567i", "that_mode_mostly_changes": ["O6–O7", "P5–O6"], "free_energy_at_25_C_kJ_per_mol": {"ωB97M-V": 101.3, "PBE0-D3(BJ)": 82.9, "r²SCAN-D4": 39.1, "LC-ωPBE-D3(BJ)": 120.5, "CCSD(T)": 85.3, "ωB97M-V in C-PCM": 87.8}, "energy_without_thermal_terms_by_ωB97M-V_kJ_per_mol": 49.9, "centre": "Ga2", "centre's_charge": 1.31, "centre's_neighbours": [{"atoms": "Ga2–P5", "group": "PH₃(O), which leaves", "length_ang": 2.889, "bond_order": 0.21, "charge": 0.38}, {"atoms": "Ga2–O1", "group": "OH", "length_ang": 1.854, "bond_order": 0.65, "charge": -0.9, "hydrogen_bonds_accepted": 1, "angle_from_the_leaving_atom": 97}, {"atoms": "Ga2–O3", "group": "OH", "length_ang": 1.834, "bond_order": 0.71, "charge": -0.93, "hydrogen_bonds_accepted": 0, "angle_from_the_leaving_atom": 99}, {"atoms": "Ga2–O4", "group": "OH₂", "length_ang": 1.98, "bond_order": 0.42, "charge": -0.72, "hydrogen_bonds_accepted": 0, "angle_from_the_leaving_atom": 141}, {"atoms": "Ga2–O6", "group": "O(O)(P)", "length_ang": 1.907, "bond_order": 0.54, "charge": -0.57, "hydrogen_bonds_accepted": 0, "angle_from_the_leaving_atom": 48}], "other_changing_bonds": [{"atoms": "P5–O6", "length_ang": 2.155, "bond_order": 0.36}, {"atoms": "O6–O7", "length_ang": 1.747, "bond_order": 0.68}]}, {"point": "the products' complex", "molecules": "GaH₆PO₄ + 2 H₂O", "free_energy_at_25_C_kJ_per_mol": {"ωB97M-V": -344.3, "PBE0-D3(BJ)": -337.8, "r²SCAN-D4": -351.8, "LC-ωPBE-D3(BJ)": -355.8, "CCSD(T)": -356.7, "ωB97M-V in C-PCM": -352.3}, "energy_without_thermal_terms_by_ωB97M-V_kJ_per_mol": -400.7, "centre": "Ga2", "centre's_charge": 1.37, "centre's_neighbours": [{"atoms": "Ga2–P5", "group": "PH₃(O), which leaves", "length_ang": 3.216, "bond_order": 0, "charge": 1.26}, {"atoms": "Ga2–O1", "group": "OH", "length_ang": 1.835, "bond_order": 0.71, "charge": -0.94, "hydrogen_bonds_accepted": 0}, {"atoms": "Ga2–O3", "group": "OH", "length_ang": 1.845, "bond_order": 0.65, "charge": -0.91, "hydrogen_bonds_accepted": 1}, {"atoms": "Ga2–O4", "group": "OH", "length_ang": 1.848, "bond_order": 0.65, "charge": -0.89, "hydrogen_bonds_accepted": 1}, {"atoms": "Ga2–O6", "group": "O(P)", "length_ang": 1.936, "bond_order": 0.46, "charge": -0.94, "hydrogen_bonds_accepted": 0}]}], "barrier": {"at_25_C_kJ_per_mol": {"ωB97M-V": 101.3, "PBE0-D3(BJ)": 86.8, "r²SCAN-D4": 59.1, "LC-ωPBE-D3(BJ)": 120.5, "CCSD(T)": 85.3, "ωB97M-V in C-PCM": 90.8}, "range_over_the_methods_kJ_per_mol": 61.4, "that_range_as_percent_of_ωB97M-V's_barrier": 61, "by_ωB97M-V_it_runs": "from the separate reactants to saddle 3", "its_parts_by_ωB97M-V_kJ_per_mol": {"energy_in_a_vacuum": -28.8, "the_continuum": 78.7, "zero_point_energy": -0.6, "thermal_enthalpy": -3.7, "minus_T_times_entropy": 55.7}, "the_same_rise_by_the_structures'_B3LYP-D4_kJ_per_mol": 66.5}, "rates": [{"celsius": 25, "barrier_by_ωB97M-V_kJ_per_mol": 101.3, "log10_of_the_rate_per_second_with_1_mol_per_L_of_etchant": {"ωB97M-V": -5.0, "PBE0-D3(BJ)": -2.4, "r²SCAN-D4": 2.4, "LC-ωPBE-D3(BJ)": -8.3, "CCSD(T)": -2.2, "ωB97M-V in C-PCM": -3.1}}, {"celsius": 80, "barrier_by_ωB97M-V_kJ_per_mol": 111.7, "log10_of_the_rate_per_second_with_1_mol_per_L_of_etchant": {"ωB97M-V": -3.7, "PBE0-D3(BJ)": -0.9, "r²SCAN-D4": 3.8, "LC-ωPBE-D3(BJ)": -6.5, "CCSD(T)": -1.3, "ωB97M-V in C-PCM": -1.7}}], "other_minima": [{"point": "intermediate 3", "what": "an intermediate with the bond whole, and a new group other than water on the metal", "molecules": "GaH₆PO₄ + 2 H₂O", "free_energy_at_25_C_kJ_per_mol": {"ωB97M-V": 14.7, "PBE0-D3(BJ)": 7.7, "r²SCAN-D4": 2.1, "LC-ωPBE-D3(BJ)": 17.7, "CCSD(T)": 18.8, "ωB97M-V in C-PCM": 8.1}, "energy_without_thermal_terms_by_ωB97M-V_kJ_per_mol": -47.5, "centre": "Ga2", "centre's_charge": 1.1, "centre's_neighbours": [{"atoms": "Ga2–P5", "group": "PH₂, which leaves", "length_ang": 2.331, "bond_order": 0.96, "charge": -0.2}, {"atoms": "Ga2–O1", "group": "OH₂", "length_ang": 2.007, "bond_order": 0.41, "charge": -0.7, "hydrogen_bonds_accepted": 0, "angle_from_the_leaving_atom": 112}, {"atoms": "Ga2–O3", "group": "OH", "length_ang": 1.861, "bond_order": 0.65, "charge": -0.89, "hydrogen_bonds_accepted": 1, "angle_from_the_leaving_atom": 122}, {"atoms": "Ga2–O7", "group": "O(O)", "length_ang": 1.9, "bond_order": 0.61, "charge": -0.57, "hydrogen_bonds_accepted": 0, "angle_from_the_leaving_atom": 110}]}], "net_reaction": {"about": "That bond's reaction with the neutral reagent, between separate molecules in the continuum with no explicit water, each at 1 mol/L but for water, which is pure. The path's own products may differ from these, as by taking up water. Against eight measured equilibria, ωB97M-V's net reactions are 28 kJ/mol (109%) too favourable for the four in which HF replaces a borate's OH, and 6 (47%) off on average for the rest.", "smiles": "OO + [OH][Ga]([OH])(<-[OH2])[PH2] >> O + [OH][Ga]([OH])(<-[OH2])[O]P", "free_energy_at_25_C_kJ_per_mol": {"ωB97M-V": -337.3, "PBE0-D3(BJ)": -322.6, "r²SCAN-D4": -328.5, "LC-ωPBE-D3(BJ)": -336.5, "CCSD(T)": -344.1, "ωB97M-V in C-PCM": -336.1}, "energy_without_thermal_terms_by_ωB97M-V_kJ_per_mol": -351.3}, "other_saddles_or_held_points": {"about": "These are the structures' own B3LYP-D4 energies, with no thermal terms, above the reactants' complex. None is on the paths above.", "list": [{"between": ["an intermediate with the bond whole, and no new group other than water on the metal, after the oxidant has split", "an intermediate with the bond whole, and no new group other than water on the metal, after the oxidant has split"], "is_a_saddle": true, "energy_kJ_per_mol": -311.6, "changing_bonds_ang": ["O–H 1.21", "O–H 1.21"]}, {"between": ["an intermediate with the bond whole, and no new group other than water on the metal, after the oxidant has split", "an intermediate with the bond whole, after the oxidant has split"], "is_a_saddle": true, "energy_kJ_per_mol": -302.2, "changing_bonds_ang": ["Ga–O 2.70"]}, {"between": ["an intermediate with the bond whole, after the oxidant has split", "an intermediate with the bond whole, after the oxidant has split"], "is_a_saddle": true, "energy_kJ_per_mol": -296.7, "changing_bonds_ang": ["O–H 1.06", "O–H 1.17", "O–H 1.24", "O–H 1.46"]}, {"between": ["the products' complex", "an intermediate with the bond whole, after the oxidant has split"], "is_a_saddle": true, "energy_kJ_per_mol": -264.6, "changing_bonds_ang": ["Ga–P 3.01"]}, {"between": ["the reactants' complex", "intermediate 3"], "is_a_saddle": true, "energy_kJ_per_mol": 62.9, "changing_bonds_ang": ["Ga–O 2.10", "O–H 1.27", "O–H 1.33", "O–H 1.12", "O–H 1.16"]}, {"between": ["the reactants' complex", "an intermediate with the bond whole, and no new group other than water on the metal, after the oxidant has split"], "is_a_saddle": true, "energy_kJ_per_mol": 104.3, "changing_bonds_ang": ["O–H 1.02", "P–O 2.29", "O–O 1.73", "O–H 1.56"]}, {"between": ["the reactants' complex", "an intermediate with the bond whole, and no new group other than water on the metal, after the oxidant has split"], "is_a_saddle": true, "energy_kJ_per_mol": 107.5, "changing_bonds_ang": ["P–O 2.33", "O–O 1.76"]}]}, "starts_in_the_search": 7190, "doubts": ["Some of these results are doubtful; see the notes after them."], "series": ["Ga(OH)₂(H₂O) bound to an element of group V, in which what changes is the group that leaves", "M(OH)₂(H₂O)–PH₂, in which what changes is the element M", "Ga(OH)₂(H₂O)–PH₂ with each etchant"], "structures_ang": {"the separate cluster": ["O -1.151 -0.376 1.801", "Ga -0.416 0.372 0.276", "O -0.012 2.095 0.812", "O 1.518 -0.405 0.326", "P -1.247 -0.120 -1.848", "H -1.547 -1.241 1.620", "H 0.282 2.644 0.070", "H 1.588 -1.322 0.006", "H 1.930 -0.399 1.209", "H -0.044 0.250 -2.509", "H -0.902 -1.498 -1.764"], "the reactants' complex": ["O -0.364 -1.661 0.116", "Ga -0.345 0.083 1.154", "O -1.342 1.051 -0.095", "O 1.371 0.741 0.844", "P -1.046 -0.423 3.316", "O 0.044 -0.836 -2.354", "O -0.913 0.224 -2.563", "O 2.223 0.462 -1.665", "H 0.295 -2.321 0.387", "H -2.289 1.035 0.108", "H -0.210 -1.469 -0.862", "H 2.007 0.452 1.515", "H -2.424 -0.441 2.964", "H -1.057 0.939 3.726", "H 0.908 -0.337 -2.202", "H -1.110 0.545 -1.625", "H 2.298 1.348 -2.052", "H 1.957 0.609 -0.711"], "saddle 1": ["O 0.645 0.222 -2.599", "Ga -0.310 0.039 -0.774", "O 0.560 1.391 0.190", "O 0.439 -1.617 -0.429", "P -2.587 0.315 -1.205", "O -1.267 -0.555 2.012", "O -0.211 -1.419 2.505", "O 1.701 0.413 2.371", "H 1.617 0.248 -2.555", "H 1.073 1.975 -0.389", "H 0.560 -0.772 2.511", "H 0.343 -1.836 0.514", "H -2.400 1.497 -1.974", "H -2.583 -0.549 -2.336", "H -1.879 -1.203 1.621", "H 1.362 0.829 1.525", "H 0.378 0.994 -3.129", "H 2.559 0.026 2.141"], "intermediate 1": ["O -1.426 0.080 -0.805", "Ga -0.462 -1.217 0.102", "O 0.978 -1.632 -1.011", "O -0.310 2.347 -1.654", "P -1.419 -2.782 1.532", "O 0.827 -0.044 1.262", "O 2.193 -0.403 0.968", "O 0.797 2.446 0.779", "H -2.307 0.215 -0.424", "H 1.153 -2.584 -1.050", "H 0.304 2.131 -2.372", "H -0.746 1.482 -1.411", "H -2.543 -1.959 1.823", "H -2.068 -3.469 0.468", "H 0.802 0.978 1.063", "H 2.058 -0.911 0.113", "H 0.472 2.517 -0.161", "H 1.697 2.807 0.778"], "saddle 2": ["O -0.583 0.929 2.270", "Ga -0.840 -0.340 -1.323", "O -1.147 -0.024 -3.121", "O -2.191 -1.479 -0.774", "P 1.354 -0.968 -0.692", "O -0.089 2.206 -0.670", "O -1.160 1.280 -0.321", "O 1.728 -0.237 2.124", "H -1.275 0.381 2.671", "H -0.356 0.322 -3.559", "H -2.072 -1.750 0.148", "H 0.812 0.196 2.264", "H 2.252 -0.371 -1.600", "H 1.517 -2.329 -1.018", "H -0.853 1.042 1.314", "H -0.522 2.789 -1.317", "H 1.751 -1.037 2.679", "H 1.675 -0.610 0.925"], "intermediate 2": ["O 0.322 -1.286 0.713", "Ga 0.201 0.207 -0.406", "O 0.936 0.162 -2.104", "O -1.634 -0.392 -1.127", "P 2.286 1.414 0.747", "O -0.580 1.809 0.297", "O -2.026 1.903 0.128", "O -1.859 -2.716 0.190", "H 1.232 -1.563 0.895", "H 1.865 0.435 -2.116", "H -2.244 0.296 -0.779", "H -1.905 -1.264 -0.727", "H 3.540 0.770 0.695", "H 2.201 1.646 2.135", "H 2.668 2.700 0.313", "H -2.351 1.769 1.036", "H -0.960 -2.393 0.473", "H -1.693 -3.495 -0.363"], "saddle 3": ["O 0.506 -1.557 0.519", "Ga 0.259 -0.091 -0.589", "O 1.101 -0.064 -2.218", "O -1.641 -0.323 -1.096", "P 2.013 1.709 0.834", "O -0.075 1.547 0.328", "O -1.788 1.864 0.205", "O -2.012 -2.571 0.307", "H 1.280 -2.080 0.262", "H 2.045 0.140 -2.131", "H -2.019 0.483 -0.613", "H -1.993 -1.147 -0.653", "H 3.361 1.259 0.797", "H 1.866 1.863 2.224", "H 2.209 3.042 0.432", "H -1.999 1.737 1.145", "H -1.045 -2.430 0.470", "H -2.069 -3.381 -0.223"], "the products' complex": ["O 1.127 -2.754 1.419", "Ga 0.276 -1.405 0.511", "O 0.689 -1.396 -1.287", "O -1.532 -1.162 0.806", "P 1.511 1.559 0.681", "O 0.938 0.260 1.244", "O -2.216 1.258 -0.190", "O -0.267 1.033 -2.218", "H 0.806 -2.829 2.331", "H 1.616 -1.623 -1.453", "H -2.061 -1.906 0.481", "H -2.048 0.352 0.182", "H 2.287 1.370 -0.470", "H 2.340 2.171 1.629", "H 0.522 2.493 0.350", "H -3.133 1.239 -0.502", "H -0.980 1.172 -1.557", "H 0.124 0.167 -1.958"], "intermediate 3": ["O -0.048 -1.422 -1.193", "Ga 0.768 -0.645 0.467", "O -0.748 -0.504 1.536", "O -1.075 0.594 -2.423", "P 2.643 -1.846 1.157", "O 0.194 1.979 -0.482", "O 1.272 1.126 -0.001", "O -1.420 2.063 1.666", "H 0.589 -1.885 -1.763", "H -1.388 -1.216 1.389", "H -0.502 -0.706 -1.762", "H -2.038 0.656 -2.325", "H 1.960 -3.093 1.103", "H 3.171 -1.957 -0.159", "H -0.698 1.212 -1.742", "H -0.369 2.132 0.329", "H -1.040 2.433 2.477", "H -1.269 1.079 1.727"]}, "notes_on_the_results": {"doubts": ["The structures' own method gives a barrier 35 kJ/mol lower, so ωB97M-V's own saddle may lie elsewhere."]}, "run_times": ["search by a learned potential (OrbMol-v2) plus a model of solvation, 6 runs (7 to 18 atoms): 68 to 1,445 s each on 16 vCPUs (AMD EPYC, Intel Xeon).", "convergence of saddles, with the descents to their ends, by B3LYP-D4 in C-PCM water, in PySCF, 11 runs (18 atoms): 169 to 738 s each on 8 vCPUs (AMD EPYC, Intel Xeon).", "relaxation of the lowest candidates by B3LYP-D4 in C-PCM water, in PySCF, 6 runs (18 atoms): 24 to 342 s each on 8 vCPUs (AMD EPYC, Intel Xeon).", "vibrations by B3LYP-D4 in C-PCM water, in PySCF, 9 runs (18 atoms): 289 to 378 s each on 16 vCPUs (AMD EPYC, Intel Xeon).", "def2-TZVPD single points in PySCF, in four functionals in SMD water, and in ωB97M-V also in C-PCM and a vacuum, 16 runs (3 to 18 atoms): 18 to 480 s each on 4 vCPUs (AMD EPYC, Intel Xeon).", "relaxation of the lowest candidates by B3LYP-D4 in C-PCM water, in PySCF, 5 runs (3 to 12 atoms): 17 to 196 s each on 4 vCPUs (AMD EPYC).", "vibrations by B3LYP-D4 in C-PCM water, in PySCF, 5 runs (3 to 12 atoms): 7 to 318 s each on 4 vCPUs (AMD EPYC).", "search by a learned potential (OrbMol-v2) plus a model of solvation, 3 runs (3 to 7 atoms): 10 to 306 s each on 4 vCPUs (AMD EPYC)."]}